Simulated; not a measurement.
{"formula": "Pd2Au2Al", "space_group": "I4/mmm", "property": "relaxed structure and formation energy", "method": {"name": "r²SCAN", "program": "dft", "known_error": "On alloys and other crystals with few anions or none in our tests, it missed measured formation enthalpies by 0.05 eV per atom and volumes by 1.5% on average. Its competing phases and elements may have used any of our builds. Put on one zero, their energies agreed within 0.13 meV per atom in nine of ten, but about one magnetic run in fifty ended in another state."}, "notes": ["A learned potential took the relaxation's first steps, and DFT finished it. No distortion of lower symmetry was looked for, except any that an order of spins or orbitals brings, so the crystal may be unstable against one.", "The values with spin–orbit coupling rest on a further run, with no atom moved. All the others leave it out.", "The hull is built from a list of measured and predicted phases of these elements, in the same method. Most of those were relaxed by a learned potential and then loosely by DFT, which in a few left the potential's cell as it was.", "In our tests the cohesive energies of 22 transition metals missed by 0.4 eV per atom on average, and a compound carries its elements' errors in proportion.", "The states at the Fermi level are averaged over about 0.1 eV.", "The formation energy is relative to fcc Pd (ferromagnetic in r²SCAN, unlike the real metal; the moments lower that metal by about 10 meV per Pd atom), fcc Au and fcc Al.", "Our list of phases has no other structure of this formula, so none was compared."], "values": {"formation_energy_eV_per_atom": -0.509, "energy_above_hull_meV_per_atom": 0, "cohesive_energy_eV_per_atom": 4.24, "band_gap_eV": 0.0, "states_at_fermi_level_per_eV_per_atom": 0.29, "unenhanced_sommerfeld_coefficient_mJ_per_K2_per_mol_of_atoms": 0.68, "density_g_per_cm3": 13.48, "volume_Å3_per_atom": 15.61, "magnetic_order": "none", "formation_energy_with_spin_orbit_eV_per_atom": -0.506, "band_gap_with_spin_orbit_eV": 0.0, "states_at_fermi_level_with_spin_orbit_per_eV_per_atom": 0.3, "dimensions_of_bonding": 3, "is_polar": false, "nearest_neighbours_Å": {"Pd–Al": 2.57, "Pd–Au": 2.89}, "neighbours": {"Pd": "4 Al at 2.57 Å, 4 Au at 2.89 Å and 5 Pd (4 at 2.92 and 1 at 3.06 Å)", "Au": "4 Pd at 2.89 Å and 8 Au at 2.92 Å [cuboctahedron]", "Al": "8 Pd at 2.57 Å and 4 Al at 2.92 Å [distorted cuboctahedron]"}, "shortest_distances_of_other_pairs_Å": {"Au–Al": 3.55}, "lowest_mixture_of_other_formulas": [{"formula": "Pd2AuAl", "space_group": "P4/mmm", "share_of_atoms": 0.8, "formation_energy_eV_per_atom": -0.635, "structure_is_from": "Alexandria"}, {"formula": "Au", "share_of_atoms": 0.2}], "energy_above_that_mixture_meV_per_atom": -2}, "structure": {"cell": {"a": 2.916, "c": 18.357}, "sites": [["Pd", "4e", 0, 0, 0.4166], ["Au", "4e", 0, 0, 0.1936], ["Al", "2a", 0, 0, 0]], "relaxed_in": "r²SCAN", "before_relaxation": {"source": "a calculated one from the Alexandria database", "space_group": "I4/mmm", "cell": {"a": 3.008, "c": 17.777}, "sites": [["Pd", "4e", 0, 0, 0.4168], ["Au", "4e", 0, 0, 0.194], ["Al", "2a", 0, 0, 0]]}}, "notes_on_the_results": {"notes": ["The relaxed crystal is itself among the listed phases, one from Alexandria.", "No lower state came from starting with parallel spins."]}, "run_times": {"relaxation_and_ground_state": ["The learned potential PET-MAD, first guess at the structure, which DFT may not use (5 atoms): 12 s on 4 vCPUs (AMD EPYC).", "r²SCAN single point, 5 runs (5 atoms): from 5 s (128 k-points, spin-polarised) to 11 s (400 k-points, spin-polarised, light settings) on 4 vCPUs, summing to 39 s.", "r²SCAN relaxation (5 atoms, 484 k-points, 9 steps): 6 s on 16 vCPUs (AMD EPYC).", "r²SCAN relaxation (5 atoms, 1,152 k-points, 7 steps): 15 s on 4 vCPUs (Intel Xeon 6975P-C).", "r²SCAN single point with band energies (5 atoms, 675 k-points, bands at 245 k-points): 10 s on 4 vCPUs (Intel Xeon 6975P-C).", "r²SCAN single point with density of states (5 atoms, 288 k-points, 2,304-point k-mesh for the density of states): 10 s on 4 vCPUs (AMD EPYC).", "r²SCAN+SOC single point with density of states (5 atoms, 288 k-points, 2,304-point k-mesh for the density of states): 35 s on 4 vCPUs (Intel Xeon).", "Together these used 9.7 vCPU-minutes."]}}